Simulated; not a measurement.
{"formula": "Zr3NiAu2Al3", "space_group": "P-62m", "property": "plasma frequency and Fermi velocity", "method": {"name": "r²SCAN", "program": "The DFT code and BoltzTraP2 26.3.1", "known_error": "In our tests on 28 metals, its plasma frequencies missed the measured ones by 13% in the median and were mostly too high, most of all in the magnets Fe and FeSn, at 1.7 and 2.6 times the measured."}, "notes": ["BoltzTraP2 interpolated the bands from 126 irreducible k-points. The sums over the Fermi surface are at 300 K, without spin–orbit coupling. The plasma frequency is Drude's, unscreened. All electrons are taken to have one mean free path λ, which isn't calculated. Correlations that make electrons heavier are left out."], "values": {"plasma_frequency_eV": 2.28, "rms_fermi_velocity_1e5_m_per_s": 3.23, "resistivity_times_mean_free_path_1e-16_ohm_m2": 31.7, "lowest_plasma_frequency_eV": 1.57, "highest_plasma_frequency_eV": 3.27, "resistivity_times_mean_free_path_along_best_axis_1e-16_ohm_m2": 16.2, "resistivity_times_mean_free_path_along_worst_axis_1e-16_ohm_m2": 60.2}, "structure": {"cell": {"a": 6.736, "c": 4.044}, "sites": [["Zr", "3f", 0.3984, 0, 0], ["Ni", "1a", 0, 0, 0], ["Au", "2d", "1/3", "2/3", 0.5], ["Al", "3g", 0.7633, 0, 0.5]], "relaxed_in": "r²SCAN", "starting_structure": "a calculated one from the Open Quantum Materials Database"}, "ground_state": {"method": "r²SCAN", "program": "dft", "energy_above_hull_meV_per_atom": 0, "magnetic_order": "none"}, "notes_on_the_results": {"notes": ["The plasma frequency is 1.57 eV in the ab plane and 3.27 along c, with a root mean square of 2.28. On their own k-mesh, these sums have 0.34 states per eV and atom at the Fermi level.", "The resistivity times λ is 60.2 × 10⁻¹⁶ Ω m² in the ab plane and 16.2 along c, with a harmonic mean of 31.7."]}, "run_times": {"this_property": ["r²SCAN single point with band energies, 2 runs (9 atoms, 360 k-points): 25 s (bands at 56 k-points) and 27 s (bands at 126 k-points) on 4 vCPUs (AMD EPYC).", "r²SCAN single point with band energies (9 atoms, 360 k-points, bands at 320 k-points): 17 s on 16 vCPUs (AMD EPYC).", "BoltzTraP2, band interpolation and Boltzmann transport, 2 runs (9 atoms, 7 bands): 2 s (56 irreducible k-points) and 2 s (126 irreducible k-points) on 4 vCPUs (AMD EPYC).", "Together these used 8.3 vCPU-minutes."]}}